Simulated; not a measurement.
{"formula": "VRhAs", "space_group": "Pnma", "property": "effective masses", "method": {"name": "r²SCAN without spin–orbit coupling or phonons, as the bare bands' conductivity masses, averaged over each edge's carriers at 300 K", "program": "The DFT code and BoltzTraP2 26.3.1", "known_error": "We have no test on magnets, whose masses depend strongly on the functional."}, "notes": ["A carrier's mass is the harmonic mean over directions.", "The distance to the next band is the least at one k-point, among the states within 0.1 eV of the edge.", "The moments are held in their order, which a real crystal may have lost at 300 K. Another order, even of nearly the same energy, can halve or double a heavy mass.", "Coordinates of k are in the reciprocal axes of the conventional cell.", "The remaining notes are on the crystal's structure and ground state.", "r²SCAN can choose the wrong magnetic order, or give one to a crystal that really has none."], "caution": "Some of these results are doubtful; see the notes after them.", "structure": {"cell": {"a": 6.254, "b": 3.879, "c": 7.267}, "sites": [["V", "4c", 0.0299, 0.25, 0.1787], ["Rh", "4c", 0.1461, 0.25, 0.5633], ["As", "4c", 0.2538, 0.25, 0.8781]], "relaxed_in": "r²SCAN", "starting_structure": "a calculated one from the Materials Project"}, "values": {"electron_mass_mₑ": 0.87, "electron_masses_by_direction_mₑ": {"along a": 0.43, "along b": 1.5, "along c": 2.1}, "electron_density_of_states_mass_mₑ": 1.5, "effective_density_of_conduction_states_at_300_K_per_cm3": 4.8e+19, "conduction_bottom_at": "near k = (0, 0.13, 0)", "distance_to_the_next_conduction_band_of_its_spin_eV": 0.08, "hole_mass_mₑ": 0.87, "hole_masses_by_direction_mₑ": {"along a": 0.6, "along b": 1.1, "along c": 1.1}, "hole_density_of_states_mass_mₑ": 1.8, "effective_density_of_valence_states_at_300_K_per_cm3": 5.9e+19, "valence_top_at": "zone-boundary point k = (0.5, 0, 0)", "distance_to_the_next_valence_band_of_its_spin_eV": 0.24}, "ground_state": {"method": "r²SCAN", "program": "dft", "energy_above_hull_meV_per_atom": 0, "magnetic_order": "antiferromagnetic"}, "notes_on_the_results": {"notes": ["The valence band comes within 0.02 eV of its top at a point near k = (0, 0.13, 0) too.", "HSE06 puts the valence top at Γ, so the holes' masses may differ from these.", "The gap of these bands, 0.12 eV, is well under HSE06's, 0.25, but HSE06 can overstate the gaps of such compounds, so either may be the nearer.", "The real crystal may be a metal, without these band edges.", "The remaining notes are on the crystal's structure and ground state.", "Calculated moments can open a gap as narrow as this crystal's in one that is really a metal, as r²SCAN's do in TaSe₂, though a real gap may also be wider."]}, "run_times": {"this_property": ["r²SCAN single point with band energies, 6 runs (12 atoms, 224 k-points, spin-polarised): from 53 s (bands at 69 k-points) to 88 s (bands at 320 k-points) on 16 vCPUs (AMD EPYC), summing to 7.6 min.", "r²SCAN single point with band energies (12 atoms, 224 k-points, bands at 1 k-point, spin-polarised): 1.7 min on 4 vCPUs (AMD EPYC).", "BoltzTraP2, band interpolation and Boltzmann transport (12 atoms, 16 bands, 738 irreducible k-points): 42 s on 4 vCPUs (AMD EPYC).", "Together these used 2.2 vCPU-hours."]}}